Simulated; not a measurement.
{"material": "amorphous Ta₅₈Zr₄₂ oxide", "nominal_atomic_percent": {"O": 69.6, "Ta": 17.63, "Zr": 12.77}, "how_its_cells_were_made": "The learned potential PET-MAD-S 1.6 cooled 6 melts of about 102 atoms (starting temperature 4000 to 4500 K) at 89 to 98 K/ps, with its pressure corrected to DFT's, to 45% of their starting temperature, and then to 300 K in a few ps. VASP, in r²SCAN+rVV10 without spin, then relaxed each glass's atoms and volume at 0 K. Springs kept the hot anions from pairing. So fast a quench leaves more disorder than a real glass has, and the composition may really crystallise or unmix.", "cell": "Number 3 of 6. One cell's values scatter about the glass's.", "atoms_in_the_cell": {"O": 71, "Ta": 18, "Zr": 13}, "structure": {"method": "A learned potential's quench, last relaxed in r²SCAN+rVV10 by our DFT code.", "cubic_cell_side_angstrom": 10.947, "positions_angstrom": {"O": [[4.75, 8.31, 6.52], [9.23, 10.78, 10.93], [5.5, 6.08, 0.45], [5.51, 1.94, 2.9], [5.92, 9.82, 3.51], [9.3, 3.02, 3.45], [2.39, 8.06, 0.8], [9.58, 5.63, 4.14], [10.29, 7.33, 6.29], [4.94, 6.99, 3.42], [8.14, 0.72, 8.55], [3.53, 10.12, 4.73], [10.17, 4.06, 0.76], [5.18, 8.48, 1.34], [5.45, 0.6, 5.38], [2.39, 7.03, 3.1], [8.67, 5.81, 10.25], [5.91, 10.67, 7.6], [10.33, 8.45, 3.36], [8.84, 10.55, 4.08], [7.23, 3.4, 1.11], [7.7, 5.33, 6.28], [4.31, 10.95, 1.51], [7.37, 3.24, 9.52], [0.13, 7.71, 10.18], [3.77, 0.11, 9.91], [6.82, 7.85, 7.9], [2.73, 5.83, 10.76], [9.24, 1.37, 6.32], [3.77, 6.26, 8.53], [1.57, 9.57, 9.57], [0.71, 2.77, 2.17], [0.77, 2.19, 7.81], [10.83, 0.02, 8.54], [7.57, 7.8, 4.61], [1.08, 6.2, 8.53], [4.71, 3.85, 10.11], [8.07, 9.97, 6.5], [2.96, 1.32, 3.5], [9.89, 2.22, 10.04], [1.42, 4.76, 3.57], [10.86, 0.52, 3.11], [2.23, 6.68, 5.82], [0.6, 1.99, 5.0], [7.6, 1.59, 4.57], [2.74, 4.14, 7.52], [0.12, 10.16, 5.59], [6.05, 0.95, 10.83], [9.24, 8.93, 8.93], [0.02, 9.39, 1.05], [0.45, 4.37, 6.17], [3.83, 4.84, 2.55], [7.41, 6.38, 2.54], [9.33, 3.61, 7.81], [2.73, 2.83, 0.83], [3.15, 3.68, 4.95], [6.7, 9.57, 10.09], [6.68, 2.58, 6.95], [1.77, 9.64, 3.06], [2.9, 9.95, 7.57], [2.98, 2.34, 9.23], [2.69, 1.21, 6.46], [0.07, 6.35, 1.55], [5.0, 5.72, 5.93], [7.87, 8.95, 1.8], [6.35, 5.38, 8.57], [1.12, 4.05, 10.0], [6.89, 4.23, 3.86], [4.2, 8.51, 9.82], [1.07, 0.9, 10.67], [8.24, 1.17, 1.89]], "Ta": [[1.05, 8.14, 2.3], [7.15, 0.82, 6.33], [5.01, 9.83, 10.87], [9.91, 1.72, 8.16], [6.53, 8.09, 2.8], [9.72, 1.39, 4.37], [5.28, 6.67, 7.47], [1.93, 2.97, 6.24], [3.04, 4.42, 9.39], [7.26, 2.67, 2.9], [0.72, 6.12, 6.68], [4.35, 10.11, 6.48], [7.53, 4.04, 7.7], [7.81, 5.86, 4.4], [4.66, 0.26, 3.38], [7.55, 9.47, 8.39], [10.65, 9.63, 10.07], [0.65, 2.63, 0.26]], "Zr": [[9.55, 8.93, 5.2], [2.61, 3.25, 2.88], [9.37, 10.23, 2.05], [10.63, 4.63, 2.7], [7.95, 1.57, 10.76], [2.01, 0.53, 8.67], [6.88, 4.96, 10.69], [1.57, 0.05, 4.51], [3.51, 5.82, 4.41], [4.23, 1.89, 10.78], [10.59, 5.75, 10.53], [3.9, 6.68, 1.46], [2.33, 7.67, 9.71]]}}, "density": {"method": "The volume that VASP's r²SCAN+rVV10 gave after the learned potential's quench.", "known_error": "It was 4% from the measured density (root mean square) in 45 oxide glasses and dense films.", "g_per_cm3": 7.06}, "thermal_conductivity": {"method": "Calculated by the harmonic theory of Allen and Feldman, in r²SCAN+rVV10 without spin, by our plane-wave PAW DFT code. That relaxed the cell's atoms again at its volume, to 0.003 eV/Å, and found its force constants by perturbation theory, at 500 eV and Γ. They were interpolated to 4×4×4 wavevectors, with the long-ranged forces of the Born charges. A mode's diffusivity sums its couplings to the others by the heat flux, and we gave that sum's delta function a Gaussian's standard deviation of 1.1 meV, which is four spacings of the lower half of the modes. The modes have Bose–Einstein statistics, and the structure is frozen at every temperature. Anharmonicity, the long free paths of sound waves, any electrons' heat and a film's interfaces are left out.", "known_error": "It usually reads low, and it failed its check on films. For about 55 bulk oxide glasses at room temperature, it gave a median 0.8 of the measured value, and 0.65 to 1.1 for eight in ten. About a quarter of those were measured as diffusivities, which we multiplied by our own heat capacities. For 19 oxide and nitride films the median was 0.8 too, but that range was 0.5 to 1.6, and it predicted the changes between one laboratory's films no better than assuming none. In–Zn and In–Ga–Zn oxides read 0.45 to 0.75, and no oxide of Hf or Zr could be checked. Other temperatures are nearly unchecked, and the cold values can be much lower still, as Si₃N₄'s was at 100 K.", "cautions": ["Some of these results are doubtful; see the notes after them."], "at_300_k_w_per_m_k": 0.837, "along_x_y_and_z_at_300_k_w_per_m_k": [0.798, 0.897, 0.815], "by_temperature_w_per_m_k": {"100 K": 0.405, "150 K": 0.566, "200 K": 0.686, "250 K": 0.773, "300 K": 0.837, "400 K": 0.919, "500 K": 0.965, "600 K": 0.994}, "notes_on_the_results": {"cautions": ["In this cell, some interpolated modes away from Γ are imaginary, and are left out."]}}, "dielectric_response": {"method": "Perturbation theory in r²SCAN+rVV10 by our DFT code, on a shifted 2×2×2 mesh, with the ions' part from the harmonic modes at Γ. One soft mode can dominate that part in a cell.", "known_error": "These weren't themselves checked against measurements. In 356 oxide cells both constants were a median 2% above those of a method in VASP, whose static constant erred by about 25% against measured oxides. That one was 1.6 to 1.8 times too high for five of nine films with much La or Zr, and only 0.4 to 0.6 of the four highest measured constants, those of Nb₂O₅, SrTa₂O₆, LaLuO₃ and a bismuth borate.", "electronic_dielectric_constant": 4.63, "static_dielectric_constant": 23.5, "mean_born_charges_e": {"O": -2.56, "Ta": 6.27, "Zr": 5.32}}, "run_times": ["r²SCAN+rVV10 relaxation, perturbation theory with a field and Allen–Feldman sums in our DFT code (102 atoms): 670 s on 16 vCPUs (AMD EPYC)."]}